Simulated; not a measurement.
{"material": "amorphous P₀.₉Nb₀.₁O₂.₅ on monolayer MoSe₂", "family": "amorphous insulators on monolayer channels", "design": {"channel": "MoSe2", "host": "P", "guest": "Nb", "share": 0.1, "nitrogen": 0}, "what": "one cell of amorphous P₀.₉Nb₀.₁O₂.₅", "formula": "Nb3O75P27", "method": "Quenched from the melt with the learned potential PET-MAD, which also gave the vibrations, and relaxed with its cell in r²SCAN (our DFT code). The gap with vibrations is from one snapshot, so its difference from the gap at rest is noisy. A gap is at Γ. It passes over one filled level for every 20 anions, and up to as many empty ones that are spread over fewer than ten atoms. The optical permittivity is from r²SCAN in VASP.", "check_against_measurements": {"summary": "This method failed its check, against 20 barriers for holes by photoemission on MoS₂ and WS₂ of one or more layers. A change of insulator was 1.31 eV off (root mean square), where 0.5 was allowed and predicting no change gives 1.28. The values were 1.0 eV off, and the worst, one each of TiO₂ and ZnO, 2.5 eV. Three changes of channel on silica were 0.95 eV off, against 0.57. Six conduction edges by internal photoemission were from 0.4 eV too low to 1.4 eV too high. These figures are from before hydrogen was tethered to the anions in the melt. The channel's gap, which the barrier for electrons subtracts, is unchecked, as are the density, the permittivity and the bonds.", "properties": {}}, "caveats": ["By our own rule, a cell is partly crystallised if its cations' strongest Bragg peak is over half a perfect crystal's. Glassy ones have 0.15 to 0.4 of it, and some lie between.", "The hybrid's gaps of these glasses can miss those of real films by about 2 eV either way. Silica's is 9.9 eV against a measured 8.9 (Afanas'ev and Stesmans, 2000)."], "quench_ps": 14.7, "partly_crystallised": false, "density_g_cm3": 2.081, "optical_permittivity_zz": 2.095, "gap_ev": {"r2scan": 4.645, "hse06": 5.862, "dielectric_dependent_pbe0": 9.001, "dielectric_dependent_pbe0_with_vibrations": 8.146}, "cations": {"Nb": {"anions_around": 6.0, "median_bond_angstrom": 2.054}, "P": {"anions_around": 4.0, "median_bond_angstrom": 1.576}}, "largest_force_left_ev_angstrom": 0.322, "structure_from_learned_potential": {"lattice_angstrom": [[12.662, 0.0, 0.0], [0.0, 12.662, 0.0], [0.0, 0.0, 12.662]], "sites_fractional": [["O", 0.447, 0.0037, 0.1563], ["P", 0.2372, 0.9332, 0.667], ["P", 0.2431, 0.1224, 0.7821], ["O", 0.8125, 0.6131, 0.9537], ["P", 0.6058, 0.7963, 0.5183], ["O", 0.7966, 0.2306, 0.0452], ["O", 0.6134, 0.9107, 0.9315], ["P", 0.7451, 0.202, 0.7669], ["O", 0.4748, 0.3392, 0.8656], ["O", 0.5641, 0.9659, 0.3223], ["P", 0.7994, 0.1076, 0.5696], ["O", 0.7303, 0.6806, 0.1255], ["O", 0.6274, 0.7033, 0.6023], ["P", 0.3222, 0.925, 0.8746], ["O", 0.5885, 0.7992, 0.7748], ["O", 0.443, 0.675, 0.7034], ["O", 0.7344, 0.02, 0.0362], ["O", 0.9172, 0.6178, 0.0973], ["O", 0.0806, 0.9628, 0.217], ["P", 0.7917, 0.5859, 0.0791], ["O", 0.8296, 0.2873, 0.739], ["O", 0.1425, 0.8725, 0.6217], ["P", 0.46, 0.2298, 0.3737], ["O", 0.7831, 0.835, 0.9867], ["O", 0.4359, 0.5453, 0.2821], ["O", 0.2491, 0.7184, 0.5443], ["O", 0.7605, 0.107, 0.4628], ["O", 0.4432, 0.9055, 0.8397], ["O", 0.8492, 0.794, 0.6353], ["O", 0.9355, 0.8715, 0.1083], ["O", 0.1599, 0.7456, 0.1275], ["P", 0.6897, 0.9099, 0.031], ["O", 0.3619, 0.0246, 0.3115], ["P", 0.3321, 0.479, 0.0666], ["O", 0.1814, 0.0402, 0.7087], ["O", 0.0127, 0.2106, 0.744], ["O", 0.6457, 0.2655, 0.7969], ["O", 0.2564, 0.8756, 0.7817], ["P", 0.2243, 0.7795, 0.2154], ["O", 0.9569, 0.7569, 0.9505], ["P", 0.5239, 0.4193, 0.9569], ["O", 0.6989, 0.8785, 0.5258], ["O", 0.5012, 0.3442, 0.3543], ["O", 0.4453, 0.4157, 0.0522], ["O", 0.8297, 0.9936, 0.6166], ["O", 0.7561, 0.4804, 0.1044], ["P", 0.8186, 0.8795, 0.567], ["P", 0.4852, 0.035, 0.2758], ["O", 0.8827, 0.8942, 0.4596], ["O", 0.7816, 0.1236, 0.8456], ["P", 0.5298, 0.7438, 0.6784], ["P", 0.0618, 0.2369, 0.8622], ["O", 0.3427, 0.2493, 0.3354], ["O", 0.3772, 0.5959, 0.0986], ["P", 0.8766, 0.8532, 0.3428], ["O", 0.015, 0.5683, 0.9164], ["O", 0.2961, 0.2101, 0.7328], ["P", 0.9052, 0.8606, 0.9879], ["O", 0.8892, 0.955, 0.2762], ["O", 0.3156, 0.0485, 0.8542], ["P", 0.5301, 0.8289, 0.8852], ["O", 0.5654, 0.5197, 0.9228], ["O", 0.2516, 0.0695, 0.1358], ["O", 0.4809, 0.1746, 0.4721], ["O", 0.2814, 0.4504, 0.4145], ["P", 0.9383, 0.6304, 0.9717], ["P", 0.5594, 0.2499, 0.8923], ["O", 0.501, 0.743, 0.954], ["O", 0.7176, 0.1479, 0.6584], ["Nb", 0.8548, 0.1217, 0.9979], ["O", 0.9329, 0.0707, 0.1263], ["O", 0.0611, 0.7599, 0.4874], ["P", 0.4096, 0.6357, 0.2109], ["P", 0.0765, 0.7233, 0.3727], ["O", 0.0901, 0.3458, 0.8773], ["Nb", 0.3559, 0.4047, 0.3151], ["P", 0.9372, 0.271, 0.6681], ["P", 0.1456, 0.7405, 0.5906], ["O", 0.1666, 0.7986, 0.3256], ["O", 0.1521, 0.1495, 0.8645], ["O", 0.3336, 0.9526, 0.6089], ["O", 0.9685, 0.3647, 0.6131], ["P", 0.9735, 0.9718, 0.1794], ["O", 0.6449, 0.8665, 0.1288], ["O", 0.3116, 0.696, 0.2557], ["P", 0.3231, 0.0005, 0.1912], ["O", 0.9695, 0.7796, 0.3207], ["O", 0.5079, 0.1567, 0.2742], ["O", 0.6053, 0.3226, 0.9854], ["O", 0.4996, 0.7145, 0.2002], ["Nb", 0.6478, 0.7239, 0.2509], ["O", 0.0816, 0.6141, 0.3411], ["O", 0.2969, 0.8786, 0.2013], ["O", 0.2707, 0.481, 0.971], ["O", 0.9017, 0.1733, 0.5938], ["O", 0.2929, 0.4315, 0.1707], ["O", 0.5341, 0.14, 0.9092], ["O", 0.774, 0.8012, 0.3213], ["O", 0.9781, 0.1849, 0.9332], ["O", 0.6641, 0.6044, 0.3049], ["O", 0.298, 0.8886, 0.9799], ["O", 0.5817, 0.767, 0.4093], ["O", 0.9298, 0.9579, 0.9291], ["O", 0.514, 0.8397, 0.5911], ["O", 0.0867, 0.6876, 0.6739]]}, "structure_after_r2scan": {"lattice_angstrom": [[12.766, 1.204, -0.539], [1.204, 12.941, -0.48], [-0.539, -0.48, 11.319]], "sites_fractional": [["O", 0.4077, 0.0364, 0.2358], ["P", 0.2789, 0.9377, 0.6985], ["P", 0.2267, 0.1255, 0.8535], ["O", 0.8305, 0.6433, 0.842], ["P", 0.6251, 0.7881, 0.4606], ["O", 0.754, 0.2097, 0.0931], ["O", 0.6689, 0.8725, 0.9065], ["P", 0.7081, 0.1886, 0.757], ["O", 0.4203, 0.3661, 0.7831], ["O", 0.5191, 0.0492, 0.4409], ["P", 0.7992, 0.07, 0.5565], ["O", 0.7734, 0.6222, 0.0471], ["O", 0.6296, 0.7066, 0.5582], ["P", 0.3607, 0.933, 0.9373], ["O", 0.5734, 0.8403, 0.7225], ["O", 0.4368, 0.7232, 0.6369], ["O", 0.727, 0.9982, 0.0605], ["O", 0.959, 0.5663, 0.9707], ["O", 0.0767, 0.9394, 0.2928], ["P", 0.8321, 0.5596, 0.9433], ["O", 0.7909, 0.261, 0.7486], ["O", 0.2023, 0.8773, 0.6232], ["P", 0.4219, 0.3137, 0.4415], ["O", 0.8348, 0.8153, 0.0281], ["O", 0.4705, 0.532, 0.2345], ["O", 0.1946, 0.719, 0.7396], ["O", 0.7793, 0.0653, 0.4293], ["O", 0.4771, 0.9295, 0.8956], ["O", 0.8357, 0.766, 0.654], ["O", 0.0112, 0.8588, 0.0908], ["O", 0.2066, 0.7779, 0.1361], ["P", 0.7189, 0.884, 0.0397], ["O", 0.307, 0.0734, 0.3916], ["P", 0.2771, 0.5415, 0.0466], ["O", 0.2092, 0.049, 0.7383], ["O", 0.9897, 0.2128, 0.7746], ["O", 0.6027, 0.2649, 0.7656], ["O", 0.2999, 0.8847, 0.8251], ["P", 0.2722, 0.7919, 0.2442], ["O", 0.9851, 0.7461, 0.907], ["P", 0.4486, 0.4063, 0.9223], ["O", 0.7136, 0.8562, 0.4891], ["O", 0.4796, 0.3789, 0.3691], ["O", 0.341, 0.4341, 0.9807], ["O", 0.8283, 0.9595, 0.614], ["O", 0.8035, 0.4592, 0.9039], ["P", 0.8279, 0.8425, 0.5676], ["P", 0.4258, 0.0942, 0.3681], ["O", 0.906, 0.8208, 0.4632], ["O", 0.7374, 0.117, 0.8553], ["P", 0.5204, 0.7769, 0.615], ["P", 0.0179, 0.2156, 0.9184], ["O", 0.31, 0.3855, 0.433], ["O", 0.3673, 0.6164, 0.0553], ["P", 0.9156, 0.7817, 0.3296], ["O", 0.0196, 0.5905, 0.756], ["O", 0.2486, 0.2275, 0.8349], ["P", 0.9343, 0.8468, 0.9762], ["O", 0.8983, 0.8824, 0.2601], ["O", 0.3152, 0.0549, 0.9361], ["P", 0.5637, 0.8304, 0.8602], ["O", 0.5227, 0.478, 0.9453], ["O", 0.2016, 0.0569, 0.177], ["O", 0.4693, 0.2766, 0.5557], ["O", 0.3819, 0.5954, 0.4377], ["P", 0.9598, 0.6317, 0.8555], ["P", 0.4856, 0.2507, 0.8026], ["O", 0.5509, 0.7295, 0.8948], ["O", 0.7019, 0.1261, 0.6322], ["Nb", 0.822, 0.1022, 0.0245], ["O", 0.9207, 0.0385, 0.1598], ["O", 0.1214, 0.7293, 0.5225], ["P", 0.4482, 0.6276, 0.1655], ["P", 0.1476, 0.6919, 0.3978], ["O", 0.0328, 0.3165, 0.9731], ["Nb", 0.3522, 0.4965, 0.3408], ["P", 0.8978, 0.2409, 0.6774], ["P", 0.1289, 0.7909, 0.6603], ["O", 0.2232, 0.7635, 0.3604], ["O", 0.1222, 0.1248, 0.9178], ["O", 0.3757, 0.9476, 0.6468], ["O", 0.9025, 0.3207, 0.5988], ["P", 0.9867, 0.939, 0.2059], ["O", 0.6673, 0.834, 0.1246], ["O", 0.3887, 0.7229, 0.2479], ["P", 0.2899, 0.0179, 0.2596], ["O", 0.0326, 0.7244, 0.3207], ["O", 0.4076, 0.213, 0.346], ["O", 0.4955, 0.2828, 0.9441], ["O", 0.5461, 0.6625, 0.1293], ["Nb", 0.6976, 0.6625, 0.1893], ["O", 0.1832, 0.5793, 0.3687], ["O", 0.3036, 0.8994, 0.2923], ["O", 0.1807, 0.5831, 0.9774], ["O", 0.8929, 0.1251, 0.6145], ["O", 0.2742, 0.5122, 0.1735], ["O", 0.4618, 0.1488, 0.7637], ["O", 0.8368, 0.7155, 0.2835], ["O", 0.9355, 0.1587, 0.9613], ["O", 0.7244, 0.5498, 0.257], ["O", 0.3596, 0.8867, 0.0484], ["O", 0.6224, 0.7503, 0.335], ["O", 0.9036, 0.9444, 0.915], ["O", 0.5158, 0.8511, 0.5039], ["O", 0.022, 0.8528, 0.6732]]}, "run_times": ["r²SCAN and HSE06 on the channel in our DFT code, 2 runs (3 to 12 atoms): 10 to 58 s each on 16 vCPUs (AMD EPYC).", "melt, quench and vibrations of the glass with PET-MAD, 6 runs (105 atoms): 2,076 to 3,043 s each on 4 vCPUs (AMD EPYC).", "r²SCAN relaxation of the glass in our DFT code, 6 runs (105 atoms): 503 to 1,063 s each on 16 vCPUs (AMD EPYC, Intel Xeon).", "levels of the glass in our DFT code, once with HSE06 and twice with dielectric-dependent PBE0, 6 runs (105 atoms): 266 to 417 s each on 16 vCPUs (AMD EPYC, Intel Xeon).", "melt and quench of the film with PET-MAD, 16 runs (145 atoms): 1,840 to 4,997 s each on 4 vCPUs (AMD EPYC).", "relaxation of the sheet on the film with PET-MAD and D3, 16 runs (181 atoms): 551 to 871 s each on 4 vCPUs (AMD EPYC).", "r²SCAN+rVV10 relaxation of the stack in our DFT code, 16 runs (181 atoms): 89 to 230 s each on 16 vCPUs (AMD EPYC, Intel Xeon)."]}